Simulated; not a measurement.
{"formula": "TiRh2Zn", "space_group": "P4/mmm", "property": "plasma frequency and Fermi velocity", "method": {"name": "r²SCAN", "program": "The DFT code and BoltzTraP2 26.3.1", "known_error": "In our tests on 28 metals, its plasma frequencies missed the measured ones by 13% in the median and were mostly too high, most of all in the magnets Fe and FeSn, at 1.7 and 2.6 times the measured."}, "notes": ["BoltzTraP2 interpolated the bands from 5577 irreducible k-points. The sums over the Fermi surface are at 300 K, without spin–orbit coupling. The plasma frequency is Drude's, unscreened. All electrons are taken to have one mean free path λ, which isn't calculated. Correlations that make electrons heavier are left out."], "values": {"plasma_frequency_eV": 2.41, "rms_fermi_velocity_1e5_m_per_s": 3.66, "resistivity_times_mean_free_path_1e-16_ohm_m2": 37.3, "lowest_plasma_frequency_eV": 1.2, "highest_plasma_frequency_eV": 2.83, "resistivity_times_mean_free_path_along_best_axis_1e-16_ohm_m2": 28.2, "resistivity_times_mean_free_path_along_worst_axis_1e-16_ohm_m2": 106}, "structure": {"cell": {"a": 3.073, "c": 5.907}, "sites": [["Ti", "1a", 0, 0, 0], ["Rh", "2h", 0.5, 0.5, 0.248], ["Zn", "1b", 0, 0, 0.5]], "relaxed_in": "r²SCAN", "starting_structure": "a calculated one from the Open Quantum Materials Database"}, "ground_state": {"method": "r²SCAN", "program": "dft", "energy_above_hull_meV_per_atom": 41, "magnetic_order": "none"}, "notes_on_the_results": {"notes": ["The plasma frequency is 2.83 eV in the ab plane and 1.20 along c, with a root mean square of 2.41. On their own k-mesh, these sums have 0.23 states per eV and atom at the Fermi level.", "The resistivity times λ is 28.2 × 10⁻¹⁶ Ω m² in the ab plane and 106 along c, with a harmonic mean of 37.3.", "The remaining notes are on the crystal's structure and ground state.", "The crystal lies 41 meV per atom above another structure of this formula, one from the Materials Project in space group Fm-3m."]}, "run_times": {"this_property": ["r²SCAN single point with band energies, 7 runs (4 atoms, 810 k-points): from 9 s to 20 s (both of those: bands at 320 k-points) on 4 vCPUs (Intel Xeon), summing to 91 s.", "r²SCAN single point with band energies, 4 runs (4 atoms, 810 k-points): from 5 s (bands at 1,859 k-points) to 14 s (bands at 2,156 k-points) on 16 vCPUs, summing to 41 s.", "BoltzTraP2, band interpolation and Boltzmann transport, 4 runs (4 atoms, 5 bands): from 7 s (135 irreducible k-points) to 34 s (2,156 irreducible k-points) on 4 vCPUs (AMD EPYC), summing to 60 s.", "BoltzTraP2, band interpolation and Boltzmann transport (4 atoms, 5 bands, 5,577 irreducible k-points): 2.3 min on 32 vCPUs (Intel Xeon).", "Together these used 95 vCPU-minutes."]}}